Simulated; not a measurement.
{"formula": "CaMg2Sn2", "space_group": "P4/nmm", "property": "orbital make-up of the electronic states", "method": {"name": "r²SCAN, with Löwdin's projections of the states", "program": "our DFT code", "known_error": "In our tests on 61 crystals, our DFT code and VASP agreed within 0.05 eV on a centre and 1 point on a share nine times in ten, but another choice of orbitals often changes a share by 10 to 60% of itself, and typically moves a centre by 0.1 eV, or by 0.3 for an early metal's d and 0.7 for a metal's p."}, "notes": ["Our DFT code projects the states on free atoms' orbitals, made orthogonal by Löwdin's method, and our own script averages over energy, so counts and shares are approximate.", "A shell's centre is the mean energy of the middle 80% of its filled states, over all its element's atoms, and its marks are the means around their 10% and 90% points. Its count includes its share of the bonds, so a formally empty shell has one too.", "Energies are from the Fermi level, and states are counted down to −17 eV. A shell may have gaps between its marks, so its centre is a mean and needn't be a level. Weight in a distant band can pull a mark far out, and the centre too.", "Densities of states are of both spins, and are converged to about 5%, except beside narrow peaks and in dips. Those at the Fermi level are averaged over about 0.1 eV, so beside a steep edge they take in its tail.", "The rest of the states lies in shells that aren't named, such as most elements' outer s, or in no orbital, as between the atoms. Most metals' empty p shells aren't projected on, so their neighbours' counts and shares take in part of that weight.", "The empty d shell of Ca is projected on for the shares, and not for the counts.", "The d shell of Ca is wide enough to take in part of the neighbours' states, so its weight at the Fermi level can be too high.", "These states are calculated without spin–orbit coupling, which would split Sn 5p."], "structure": {"origin_choice": 2, "cell": {"a": 4.69, "c": 12.201}, "sites": [["Ca", "2c", 0.25, 0.25, 0.2484], ["Mg", "2a", 0.75, 0.25, 0], ["Mg", "2c", 0.25, 0.25, 0.6385], ["Sn", "2b", 0.75, 0.25, 0.5], ["Sn", "2c", 0.25, 0.25, 0.8597]], "relaxed_in": "r²SCAN", "starting_structure": "a calculated one from the Alexandria database"}, "values": {"filled_shells": {"Sn 5s": {"electrons_per_atom": 1.7, "centre_eV": -7.46, "lower_mark_eV": -9.2, "upper_mark_eV": -3.4}, "Sn 5p": {"electrons_per_atom": 4.0, "centre_eV": -2.38, "lower_mark_eV": -4.8, "upper_mark_eV": -0.8}}, "states_at_the_fermi_level_per_eV_per_atom": 0.13, "mean_states_per_eV_per_atom_in_ranges_from_the_fermi_level": {"−1.5 to 0 eV": 0.38, "−0.3 to 0 eV": 0.13, "0 to 0.3 eV": 0.11, "0 to 1.5 eV": 0.35}, "shares_at_the_fermi_level_percent": {"Sn 5p": 70, "Ca 3d": 16, "Sn 5s": 6, "the rest": 7}, "states_at_the_fermi_level_per_eV_per_atom_of_its_element": {"Ca 3d": 0.1, "Sn 5s": 0.019, "Sn 5p": 0.23}}, "ground_state": {"method": "r²SCAN", "program": "our DFT code", "energy_above_hull_meV_per_atom": 77, "magnetic_order": "none"}, "notes_on_the_results": {"notes": ["Within 1.5 eV of the Fermi level the density of states, per eV and atom and averaged over about 0.1 eV, is highest (0.72) at the upper end of that range. Within 1.5 eV of the Fermi level it is lowest (0.095) at +0.10 eV.", "The remaining notes are on the crystal's structure and ground state.", "Another structure of this formula, one built by analogy with a form of BaMg₂Sn₂, in space group P4/nmm too but with its atoms arranged differently, lies 10 meV per atom below the crystal."]}, "run_times": {"this_property": ["Our DFT code, r²SCAN single point with density of states, 2 runs (10 atoms, 192 k-points, 1,176-point k-mesh for the density of states): 30 to 31 s each on 16 vCPUs (Intel Xeon).", "Of these, the runs added for the analysis of the shells (methods run: r²SCAN) used 8.3 vCPU-minutes.", "Of these, the runs added for the analysis of the Fermi level (methods run: r²SCAN) used 8.0 vCPU-minutes.", "A calculation may also rest on runs that weren't added for it."]}}